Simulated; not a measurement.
{"formula": "Sr2Co2O5", "space_group": "Cc", "property": "the elastic constants, and the bulk, shear and Young's moduli", "method": {"name": "small strains, starting from the crystal as relaxed in LAK", "program": "VASP 6.6.1", "run_in": "LAK", "as_run": ["VASP strained the relaxed crystal, in LAK."], "in_general": "The cell is strained slightly along each independent direction, its atoms are relaxed, and the elastic constants are read from the stresses, in the ground state's own method and magnetic order. The moduli are Hill's means for a dense polycrystal at 0 K. They say how a perfect crystal gives at first, and nothing of when it yields or breaks. Our DFT code, VASP or ABINIT gives the forces and stresses, and our own scripts fit the constants to them. Outside our DFT code they also relax the atoms, and they correct VASP's stress for its cutoff."}, "notes": ["VASP strained the relaxed crystal, in LAK."], "values": {"bulk_modulus_in_GPa": 103, "shear_modulus_in_GPa": 49, "Young's_modulus_in_GPa": 128}, "structure": {"cell": {"a": 16.836, "b": 5.653, "c": 5.506, "beta": 108.85}, "sites": [["Sr", "4a", 0, 0.2371, 0], ["Sr", "4a", 0.2234, 0.2613, 0.2222], ["Co", "4a", 0.1173, 0.2517, 0.6214], ["Co", "4a", 0.3606, 0.1905, 0.8289], ["O", "4a", 0.1054, 0.4806, 0.3725], ["O", "4a", 0.1185, 0.0153, 0.8535], ["O", "4a", 0.2513, 0.2916, 0.7645], ["O", "4a", 0.3606, 0.1136, 0.4879], ["O", "4a", 0.466, 0.2983, 0.9851]], "relaxed_in": "LAK", "starting_structure": "a measured one from the Crystallography Open Database"}, "notes_on_the_results": {"notes": ["Elastic constants in GPa (atoms relaxed under strains of about 1%, x along a and y in the plane of a and b): C₁₁ = 160, C₁₂ = 81.6, C₁₃ = 70.0, C₂₂ = 154, C₂₃ = 61.8, C₃₃ = 186, C₄₄ = 49.5, C₅₅ = 49.4, C₆₆ = 58.8, C₁₅ = −16.0, C₂₅ = 4.7, C₃₅ = −4.4, C₄₆ = 3.3.", "A polycrystal, by Hill's mean: bulk modulus 103 GPa, shear modulus 49.3 GPa, Young's modulus 128 GPa, Poisson's ratio 0.29."]}, "run_times": {"this_calculation": ["The learned potential PET-OMat, finite-difference Hessian to precondition DFT's relaxation, 9 runs (18 atoms): 12 to 28 s each on 4 vCPUs, summing to 3.4 min.", "VASP, LAK relaxation in a fixed cell for the elastic constants, 8 runs (18 atoms, 224 k-points, spin-polarised): from 40 min (7 steps) to 3.1 h (11 steps) on 32 vCPUs, summing to 15 h.", "VASP, LAK relaxation in a fixed cell for the elastic constants, unconverged (18 atoms, 224 k-points, spin-polarised, 26 steps): 4.8 h on 32 vCPUs (AMD EPYC).", "VASP, LAK single point for the elastic constants, 2 runs (18 atoms, 224 k-points, spin-polarised): 20 to 25 min each on 32 vCPUs.", "Together these used 667 vCPU-hours."]}}